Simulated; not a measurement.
{"formula": "ZnTe", "space_group": "F-43m", "property": "the elastic constants, and the bulk, shear and Young's moduli", "method": {"name": "small strains, starting from the crystal as relaxed in PBE+D3", "program": "our DFT code", "run_in": "PBE+D3", "as_run": ["Our DFT code strained the relaxed crystal, in PBE+D3."], "in_general": "The cell is strained slightly along each independent direction, its atoms are relaxed, and the elastic constants are read from the stresses, in the ground state's own method and magnetic order. The moduli are Hill's means for a dense polycrystal at 0 K. They say how a perfect crystal gives at first, and nothing of when it yields or breaks. Our DFT code, VASP or ABINIT gives the forces and stresses, and our own scripts fit the constants to them. Outside our DFT code they also relax the atoms, and they correct VASP's stress for its cutoff."}, "notes": ["Our DFT code strained the relaxed crystal, in PBE+D3."], "values": {"bulk_modulus_in_GPa": 49, "shear_modulus_in_GPa": 23, "Young's_modulus_in_GPa": 60}, "structure": {"cell": {"a": 6.086}, "sites": [["Zn", "4a", 0, 0, 0], ["Te", "4c", 0.25, 0.25, 0.25]], "relaxed_in": "PBE+D3", "starting_structure": "a measured one from the Crystallography Open Database"}, "notes_on_the_results": {"notes": ["Elastic constants in GPa (atoms relaxed under strains of about 1%): C₁₁ = 68.5, C₁₂ = 39.4, C₄₄ = 31.3.", "A polycrystal, by Hill's mean: bulk modulus 49.1 GPa, shear modulus 23.0 GPa, Young's modulus 59.7 GPa, Poisson's ratio 0.30."]}, "run_times": {"this_calculation": ["Our DFT code, PBE+D3 relaxation in a fixed cell for the elastic constants, 2 runs (2 atoms, 7×7×7 k-mesh, 3 steps): 5 to 6 s each on 4 vCPUs (Intel Xeon)."]}}